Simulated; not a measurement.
{"formula": "Ba2MnTiO6", "space_group": "R-3m", "property": "magnetic ordering temperature, exchange couplings and magnons", "method": {"name": "r²SCAN+U (U = 1.7 eV on Mn and 1.4 eV on Ti) fit to collinear orders' energies, with a classical Monte Carlo", "program": "The DFT code and UppASD 6.0.2", "known_error": "On oxides and fluorides with a U it was mostly too low, and came within a quarter of the measured ordering temperature for 7 of 9 in our first test but only 1 of 11 in a second, where it gave 0.1 to 2 times the measured one, and it was far too high for a ferromagnetic iodide."}, "notes": ["These values belong to the calculated collinear order, which may well not be the real one, and another order would have others.", "The couplings are from the energies of collinear orders, with the relaxed crystal held. 11 runs were made, in cells of up to 40 atoms. The k-meshes have 16 to 32 points.", "The model leaves out anisotropy, which can hold a collinear order against a small gain.", "The Curie–Weiss temperature is much rougher than an ordering temperature, and can have the wrong sign where couplings compete.", "A coupling's neighbours are the number of such pairs that an atom of its first site has, on average.", "With the same couplings, quantum spins S would have mean-field and Curie–Weiss temperatures (S + 1)/S times as large as these classical ones.", "With a U the couplings and magnons may still be too strong. Classical spins order too low, which can hide that in the temperature.", "An element's sites are numbered as they come in the structure.", "The remaining notes are on the crystal's structure and ground state.", "In our tests on oxides, the gap in r²SCAN with a U missed measured ones by 0.5 eV on average, and was about as often too wide as too narrow.", "r²SCAN+U can choose the wrong magnetic order, or give one to a crystal that really has none."], "caution": "Some of these results are doubtful; see the notes after them.", "structure": {"cell": {"a": 5.694, "c": 27.866}, "sites": [["Ba", "6c", 0, 0, 0.1296], ["Ba", "6c", 0, 0, 0.2849], ["Mn", "3a", 0, 0, 0], ["Mn", "3b", 0, 0, 0.5], ["Ti", "6c", 0, 0, 0.4069], ["O", "18h", 0.1484, 0.8516, 0.4566], ["O", "18h", 0.1629, 0.8371, 0.039]], "relaxed_in": "r²SCAN+U (U = 1.7 eV on Mn and 1.4 eV on Ti)", "starting_structure": "a calculated one from the Materials Project"}, "values": {"neel_temperature_K": null, "mean_field_temperature_K": null, "curie_weiss_temperature_K": -37, "model_keeps_the_order": false, "magnon_bandwidth_meV": null, "mean_spins_with_what_they_induce_μB": {"Mn1": 3.0, "Mn2": 3.0}, "chief_couplings": [{"pair": "Mn1–Mn2", "distance_Å": 5.69, "neighbours": 6, "spins": "67% opposed", "J_meV": -0.45}, {"pair": "Mn1–Mn2", "distance_Å": 8.05, "neighbours": 6, "spins": "parallel", "J_meV": 0.03}, {"pair": "Mn1–Mn1", "distance_Å": 5.69, "neighbours": 6, "spins": "67% opposed", "J_meV": -1.94}, {"pair": "Mn2–Mn2", "distance_Å": 5.69, "neighbours": 6, "spins": "67% opposed", "J_meV": -0.37}]}, "ground_state": {"method": "r²SCAN+U", "program": "dft", "energy_above_hull_meV_per_atom": 26, "magnetic_order": "antiferromagnetic"}, "notes_on_the_results": {"notes": ["They are fitted to E = −Σ J e·e over pairs of unit vectors, so a positive J favours parallel spins. There are 4 couplings, out to 8.0 Å, which take in those of longer bonds. The fit misses the energies by 0.01 meV per spin, where those energies span 6.4 meV per spin.", "All of one atom's couplings add up to: Mn1 +4.96, Mn2 +1.83 meV. In such a sum each counts as positive where it favours this order. In the model, parallel spins lie 6.4 meV per spin above this order, with the structure held.", "Cooled in UppASD, the model ends in a spiral or canted state, 0.12 meV per spin below this order. That gain is 6.4% of the cooled state's energy. In that state the Mn1–Mn1 pairs at 5.69 Å that are parallel in this order have a mean cosine of −0.36, and the Mn1–Mn1 pairs at 5.69 Å that are opposed in this order have a mean cosine of −0.52.", "In a classical Monte Carlo (UppASD) the cooled state orders at 3.3 K, against 22 K in mean field. Since that state isn't the collinear order that was calculated, neither of its temperatures is given as a value.", "The remaining notes are on the crystal's structure and ground state.", "The crystal lies 26 meV per atom above another structure of this formula, one from our own calculations in space group R3m."]}, "run_times": {"this_property": ["r²SCAN+U single point, 7 runs (40 atoms, 16 k-points, spin-polarised): 13 to 22 s each on 16 vCPUs (AMD EPYC), summing to 1.9 min.", "r²SCAN+U single point, 4 runs (spin-polarised): from 13 s (20 atoms, 32 k-points) to 29 s (40 atoms, 16 k-points) on 4 vCPUs (AMD EPYC), summing to 82 s.", "UppASD, classical Heisenberg Monte Carlo temperature scan with the model's ground state (4 spins and 36 couplings per cell, supercells of some thousands of spins): 52 s on 16 vCPUs (AMD EPYC).", "Together these used 51 vCPU-minutes."]}}